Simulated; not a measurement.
{"formula": "BaTiV2O8", "space_group": "C2/m", "property": "dielectric response", "method": {"name": "r²SCAN perturbation theory, at 0 K", "program": "dft", "known_error": "In our tests against measurements, in r²SCAN, electronic permittivities under 5, in transition metals' compounds, were typically 10% off (4 crystals), and static ones from 20 to 40 were 16% off (20, mostly measured at room temperature)."}, "notes": ["The indices and the reflectance, at normal incidence, hold well below the gap and above the vibrations, and the polarisability is by Clausius and Mossotti's relation. A single permittivity is a mean over directions, and the single index and the reflectance follow from the mean electronic permittivity. The principal indices are listed lowest first, and the birefringence is their spread.", "Tensors have x along a and y in the plane of a and b, and a Born tensor is that of the atom at its site's listed position, with a row for each direction of the field. An element's sites are numbered in the structure's order.", "The listed frequencies are harmonic, at Γ and transverse, with each degenerate set given once. Stability away from Γ wasn't calculated.", "The remaining notes are on the crystal's structure and ground state.", "In our tests on thirteen oxides of pentavalent V, the gap in r²SCAN was from 13% narrower than the measured one to 30% wider, and more often wider."], "structure": {"cell": {"a": 8.729, "b": 5.576, "c": 7.579, "beta": 93.56}, "sites": [["Ba", "2a", 0, 0, 0], ["Ti", "2c", 0, 0, 0.5], ["V", "4i", 0.369, 0, 0.7093], ["O", "4i", 0.2172, 0, 0.5583], ["O", "4i", 0.3131, 0, 0.9141], ["O", "8j", 0.0224, 0.2419, 0.3158]], "relaxed_in": "r²SCAN", "starting_structure": "a guess, made by putting other elements into another crystal's structure, and relaxing or resizing it with learned potentials"}, "values": {"static_permittivity": 20.3, "electronic_permittivity": 4.15, "ionic_permittivity": 16.2, "refractive_index": 2.04, "principal_refractive_indices": [1.947, 2.052, 2.111], "birefringence": 0.164, "reflectance_below_the_gap": 0.117, "electronic_polarisability_Å3_per_formula_unit": 22.5, "static_permittivity_tensor": [[23.0, 0, -1.4], [0, 26.6, 0], [-1.4, 0, 11.4]], "electronic_permittivity_tensor": [[4.21, 0, 0.05], [0, 4.46, 0], [0.05, 0, 3.8]], "born_charges_e": [{"site": "Ba", "mean": 2.85, "tensor": [[2.41, 0, 0.39], [0, 2.55, 0], [-0.32, 0, 3.61]]}, {"site": "Ti", "mean": 7.0, "tensor": [[7.87, 0, -2.12], [0, 7.83, 0], [1.44, 0, 5.3]]}, {"site": "V", "mean": 4.34, "tensor": [[4.44, 0, 0.93], [0, 4.88, 0], [-0.2, 0, 3.69]]}, {"site": "O1", "mean": -2.45, "tensor": [[-4.83, 0, -1.99], [0, -0.91, 0], [-1.8, 0, -1.61]]}, {"site": "O2", "mean": -1.66, "tensor": [[-1.2, 0, 0.41], [0, -0.87, 0], [0.93, 0, -2.91]]}, {"site": "O3", "mean": -2.58, "tensor": [[-1.77, -1.73, 0.75], [-1.57, -4.14, 1.24], [0.26, 0.8, -1.81]]}], "infrared_active_frequencies_cm-1": [43, 61, 115, 129, 173, 209, 223, 251, 306, 320, 355, 385, 420, 439, 699, 741, 840, 927], "permittivity_that_each_adds": [1.06, 0.72, 1.28, 0.96, 0.32, 0.47, 3.92, 3.66, 0.24, 0.18, 0.33, 0.65, 0.29, 0.45, 0.71, 0.53, 0.35, 0.04], "other_optical_frequencies_cm-1": [110, 121, 159, 187, 222, 318, 368, 381, 384, 417, 446, 705, 752, 937, 964], "highest_polar_longitudinal_frequency_cm-1": 987}, "ground_state": {"method": "r²SCAN", "program": "dft", "energy_above_hull_meV_per_atom": 0, "magnetic_order": "none"}, "notes_on_the_results": {"notes": ["Of the 16.2 that the ions add to the mean permittivity, 3.92 comes from the vibration at 223 cm⁻¹ (kinetic energy 70% Ti and 21% O) and 3.66 from that at 251 cm⁻¹ (53% Ti and 45% O). The lowest vibration that adds 0.1 or more is at 43 cm⁻¹ (56% Ba and 31% O), and adds 1.06. The polar vibrations' mean frequency, weighted by what each adds and taken over inverse squares, is 122 cm⁻¹.", "The lowest optical vibration's kinetic energy is 56% Ba and 31% O, and the highest one's 77% O and 23% V.", "The structure's symmetry forbids piezoelectricity."]}, "run_times": {"this_property": ["r²SCAN DFPT Γ-point phonons, permittivity and Born charges with their ground state (12 atoms, 84 k-points, further k-points of its own for the field's response): 53 s on 16 vCPUs (Intel Xeon)."]}}